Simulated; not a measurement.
{"formula": "SrBi2SnS6", "space_group": "R3", "property": "refractive index and optical absorption", "method": {"name": "r²SCAN+rVV10 by independent particles, moved to HSE06's gap, without excitons, local fields, phonons or spin–orbit coupling", "program": "dft", "known_error": "In our tests on 54 crystals with direct gaps over 1.2 eV, it missed the refractive index measured below the gap by 3% on average, while Abbe numbers were about a quarter too high, and absorption near the edge was often only half the measured."}, "notes": ["If p, d or f levels of Bi form a band edge, spin–orbit coupling mixes them, which can brighten a weak or forbidden transition, though not one that parity forbids.", "The onsets share the error of HSE06's gap. In our tests on 56 compounds of Tl, Pb or Bi, HSE06 without spin–orbit coupling missed the measured gap by 0.5 eV on average, and was usually too wide.", "The remaining notes are on the crystal's structure and ground state.", "Without spin–orbit coupling, the gap in r²SCAN+rVV10 of a compound of Pb, Bi or Po can be far wider than the real one, as it is in PbTe and Bi₂Te₃.", "With spin–orbit coupling a gap in r²SCAN+rVV10 is usually too narrow, so it needn't be nearer the real one than the gap without."], "caution": "Some of these results are doubtful; see the notes after them.", "values": {"refractive_index_at_long_wavelengths": 2.93, "electronic_permittivity": 8.61, "refractive_index_at_589_nm": 3.55, "refractive_index_at_589_nm_by_polarisation": {"across c": 3.58, "along c": 3.48}, "birefringence_at_long_wavelengths": 0.055, "birefringence_at_589_nm": 0.094, "abbe_number": null, "onset_of_direct_absorption_at_1_per_μm_eV": 2.16, "onset_above_band_gap_eV": 0.42, "onset_of_direct_absorption_at_10_per_μm_eV": 2.31, "direct_absorption_at_589_nm_per_μm": 0, "efficiency_of_an_ideal_solar_cell_0.5_μm_thick_by_direct_absorption_percent": 15.0}, "structure": {"cell": {"a": 7.027, "c": 18.532}, "sites": [["Sr", "3a", 0, 0, 0], ["Bi", "3a", 0, 0, 0.2047], ["Bi", "3a", 0, 0, 0.7132], ["Sn", "3a", 0, 0, 0.5136], ["S", "9b", 0.0382, 0.3371, 0.1102], ["S", "9b", 0.0629, 0.6836, 0.272]], "relaxed_in": "r²SCAN+rVV10", "starting_structure": "a calculated one from the Alexandria database"}, "ground_state": {"method": "r²SCAN+rVV10", "program": "dft", "energy_above_hull_meV_per_atom": 90, "magnetic_order": "none"}, "notes_on_the_results": {"notes": ["Every transition is moved up by 0.42 eV, which makes the least direct gap 2.13 eV, as in HSE06. The band gap in HSE06 is 1.73 eV, and without phonons nothing is absorbed between the two.", "The transition across r²SCAN+rVV10's least direct gap, at Γ, is weak: its Kane energy 2|p|²/m is 0.22 eV, as a mean over polarisations (0.00 across c and 0.66 along c). The first transition at that point whose mean Kane energy is 1 eV or more lies 0.58 eV higher.", "The polarisations' onsets lie close together: their spread, from where one reaches 1 per μm to where all do, is 0.03 eV.", "Up to 9 eV, the mean ε₂, smoothed by 0.1 eV, has peaks of 4.7 at 2.6 eV and 13 at 3.9 eV.", "The mean index rises by 0.4393 from 656 to 486 nm, for an Abbe number of 5.8, which doesn't count, since the crystal absorbs at or near those wavelengths.", "Sunlight (AM1.5G) offers 21.6 mA/cm² above the band gap of 1.73 eV, of which a film 500 nm thick on a mirror, with no reflection at its front, absorbs 11.5 by direct transitions. With only the radiative loss of a perfect absorber with that gap, a film's efficiency would be 15.0%. With so indirect a gap a real film also absorbs with a phonon's help, as silicon does, and could be far more efficient.", "Spin–orbit coupling, which is left out, narrows the least direct gap by 0.67 eV, and may move the onsets by as much. The absorption at 589 nm could then be much stronger. A solar cell's efficiency could be far from this one."]}, "run_times": {"this_property": ["HSE06 single point with band energies (10 atoms, 4×4×4 k-mesh, bands at 2 k-points): 37 s on 16 vCPUs (AMD EPYC).", "r²SCAN+rVV10 single point with independent-particle optics, 2 runs (10 atoms, 4×4×4 k-mesh): 37 s (1 k-point for the optics, 24 empty bands) and 9.2 min (53 empty bands, k·p interpolation between the k-points) on 4 vCPUs (AMD EPYC).", "Together these used 49 vCPU-minutes."]}}